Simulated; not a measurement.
{"formula": "Ir4InB4", "space_group": "P4_2/n", "property": "Mössbauer parameters", "of": {"nucleus": "193Ir"}, "method": {"name": "r²SCAN", "program": "dft", "known_error": "These runs use's own PAW data, which differ from the ground state's."}, "notes": ["Spin–orbit coupling is left out, which can move the gradients at and beside Ir and In. In our tests it moved some heavy elements' by next to nothing, and Bi's in Bi₂Se₃ by over half.", "Where the asymmetry is near 1, the signs and Vzz's axis say little."], "values": {"sites": {"Ir": {"isomer_shift_mm_per_s": -0.17, "quadrupole_splitting_mm_per_s": 2.89, "Vzz_1e21_V_per_m2": 16.9, "asymmetry": 0.83, "Vzz_axis": "at 53° to its shortest bond (to B)"}}}, "structure": {"origin_choice": 2, "cell": {"a": 7.578, "c": 4.057}, "sites": [["Ir", "8g", 0.0887, 0.6424, 0.6349], ["In", "2a", 0.25, 0.25, 0.25], ["B", "8g", 0.047, 0.917, 0.6373]], "relaxed_in": "r²SCAN", "starting_structure": "a calculated one from the Alexandria database"}, "ground_state": {"method": "r²SCAN", "program": "dft", "energy_above_hull_meV_per_atom": 55, "magnetic_order": "none"}, "notes_on_the_results": {"notes": ["The parameters are for atoms at rest. Velocities are for the γ ray of 73 keV. The splitting has the sign of eQVzz, for the ground level's tabulated quadrupole moment Q of +751 mb (Stone, IAEA, INDC(NDS)-0833, 2021).", "By Löwdin's projections in the DFT code, Ir's d orbitals hold 7.86 electrons, and dxy + dx²−y² − (dxz + dyz)/2 − dz² is −0.23, with z along the axis of Vzz. These counts move charge from anions to cations, so they compare only between sites with like neighbours, and to about 0.03 electron. A positive imbalance makes Vzz more positive, but uneven p orbitals, which aren't counted, often outweigh it.", "The isomer shift is against Ir metal, from the density at the nucleus by a straight line that is fitted to the measured shifts of 7 sites. So few sites make the known error itself unsure, and five of them are complex ions, which we calculated in salts of our own choice."]}, "run_times": {"this_property": ["r²SCAN single point with electric field gradients (18 atoms, 784 k-points): 2.1 min on 4 vCPUs (Intel Xeon).", "r²SCAN single point with electric field gradients on a coarser k-mesh as a check (18 atoms, 400 k-points): 16 s on 4 vCPUs (Intel Xeon).", "r²SCAN single point (18 atoms, 400 k-points): 18 s on 16 vCPUs (Intel Xeon).", "Together these used 14 vCPU-minutes."]}}